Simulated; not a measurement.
{"formula": "BiI2Br", "space_group": "C2/m", "property": "spin–orbit splittings at the band edges", "method": {"name": "r²SCAN with spin–orbit coupling", "program": "dft", "known_error": "In our tests on 11 semiconductors with no atom heavier than tellurium, r²SCAN's split-off energies were typically 5% under the measured ones (in Carrier and Wei, arXiv:cond-mat/0403409), while its gaps are usually too narrow, and its spin splittings have had only one test against measurement (Sakano et al., arXiv:1205.3005)."}, "notes": ["The bands, and so the gap, were made self-consistent with spin–orbit coupling, with no atom moved.", "The crystal has an inversion, which with time reversal keeps every level twofold, so no band's spins are split.", "Coordinates of k are in the reciprocal axes of the conventional cell.", "The remaining notes are on the crystal's structure and ground state.", "Without spin–orbit coupling, the gap in r²SCAN+rVV10 of a compound of Pb, Bi or Po can be far wider than the real one, as it is in PbTe and Bi₂Te₃.", "With spin–orbit coupling a gap in r²SCAN+rVV10 is usually too narrow, so it needn't be nearer the real one than the gap without."], "values": {"r²SCAN_gap_without_the_coupling_eV": 2.53, "r²SCAN_gap_with_the_coupling_eV": 1.57, "valence_top_at": "near k = (0.2, 0.02, 0.13)", "conduction_bottom_at": "zone-boundary point k = (0, 0, 0.5)", "valence_spin_splitting_meV": 0, "valence_spin_splitting_coefficient_α_eV_Å": 0, "conduction_spin_splitting_meV": 0, "conduction_spin_splitting_coefficient_α_eV_Å": 0}, "structure": {"cell": {"a": 7.486, "b": 12.692, "c": 7.314, "beta": 109.47}, "sites": [["Bi", "4g", 0, 0.1646, 0], ["I", "8j", 0.2513, 0.1653, 0.7403], ["Br", "4i", 0.2279, 0, 0.2448]], "relaxed_in": "r²SCAN+rVV10", "starting_structure": "a guess, made by putting other elements into another crystal's structure, and relaxing or resizing it with learned potentials"}, "ground_state": {"method": "r²SCAN+rVV10", "program": "dft", "energy_above_hull_meV_per_atom": 8, "magnetic_order": "none"}, "notes_on_the_results": {"notes": ["Without the coupling, the conduction edge at the zone-boundary point k = (0, 0, 0.5) has three levels within 795 meV. With it, the second pair of levels there lies 1.13 eV higher than the first, and the third 1.52 eV higher. The closest fit to one threefold level has a split-off energy of 1.21 eV. That doesn't count as a value, since levels so far apart may be unrelated, and fit by chance.", "Without the coupling, the valence edge isn't a threefold level that lies clear of the other bands, so it gets no split-off energy."]}, "run_times": {"this_property": ["r²SCAN single point, 2 runs (8 atoms): 10 s (30 k-points) and 24 s (5×5×5 k-mesh) on 4 vCPUs (Intel Xeon).", "r²SCAN single point with band energies, 3 runs (8 atoms, 30 k-points): from 20 s (bands at 40 k-points) to 29 s (bands at 78 k-points) on 4 vCPUs (Intel Xeon), summing to 69 s.", "r²SCAN+SOC single point with band energies (8 atoms, 30 k-points, with a search for the band edges over many further k-points): 8 s on 16 vCPUs (AMD EPYC).", "Together these used 9.0 vCPU-minutes."]}}